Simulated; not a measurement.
{"formula": "RhPtZn2", "space_group": "Fm-3m", "property": "plasma frequency and Fermi velocity", "method": {"name": "r²SCAN", "program": "The DFT code and BoltzTraP2 26.3.1", "known_error": "In our tests on 28 metals, its plasma frequencies missed the measured ones by 13% in the median and were mostly too high, most of all in the magnets Fe and FeSn, at 1.7 and 2.6 times the measured."}, "notes": ["BoltzTraP2 interpolated the bands from 145 irreducible k-points. The sums over the Fermi surface are at 300 K, without spin–orbit coupling. The plasma frequency is Drude's, unscreened. All electrons are taken to have one mean free path λ, which isn't calculated. Correlations that make electrons heavier are left out."], "structure": {"cell": {"a": 6.019}, "sites": [["Rh", "4a", 0, 0, 0], ["Pt", "4b", 0.5, 0.5, 0.5], ["Zn", "8c", 0.25, 0.25, 0.25]], "relaxed_in": "r²SCAN", "starting_structure": "a calculated one from the Open Quantum Materials Database"}, "values": {"plasma_frequency_eV": 6.02, "rms_fermi_velocity_1e5_m_per_s": 7.97, "resistivity_times_mean_free_path_1e-16_ohm_m2": 12.1}, "ground_state": {"method": "r²SCAN", "program": "dft", "energy_above_hull_meV_per_atom": 0, "magnetic_order": "none"}, "notes_on_the_results": {"notes": ["On their own k-mesh, these sums have 0.30 states per eV and atom at the Fermi level."]}, "run_times": {"this_property": ["r²SCAN single point with band energies, 3 runs (4 atoms, 9×9×9 k-mesh): from 7 s (bands at 56 k-points) to 10 s (bands at 320 k-points) on 4 vCPUs (AMD EPYC), summing to 24 s.", "BoltzTraP2, band interpolation and Boltzmann transport, 2 runs (4 atoms, 4 bands): 8 s (56 irreducible k-points) and 9 s (145 irreducible k-points) on 4 vCPUs (Intel Xeon).", "Together these used 2.7 vCPU-minutes."]}}